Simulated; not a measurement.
{"defect": "N in place of O", "place": "7.4 Å from the electrode's outer plane at interface 1, in the monoclinic HfO₂", "stack": "monoclinic HfO₂(010) between TiN(001) electrodes with 7.5 more O per nm²", "series": ["N in place of O, in a stack of monoclinic HfO₂(010) between TiN(001) electrodes with 7.5 more O per nm², by its depth"], "model": "The clean cell has 304 atoms and an area of 107 Å², with sides of 10.6 and 10.7 Å. It repeats the electrode and the oxide with no vacuum, so it's a shorted capacitor with two interfaces, whose outer planes of metal are 21.9 Å apart. The electrode is 5 atomic planes of rock-salt TiN(001). It's strained by +2.5% and −3.0% in the plane, to fit the oxide, which has r²SCAN's lattice. The oxide has 8 O atoms beyond its formula for each interface. From interface 1 to 2, its planes of 8 cations have 16, 16, 16, 16, 16, 16, 16 and 16 O atoms before, between and after them. The learned potential PET-MAD annealed its faces from 2200 K, with springs that kept the electrode whole and the layers from mixing. r²SCAN took the lowest of 3 such stacks, tried 14 local disturbances on it (none of the last round lowered it by over 0.06 eV), and relaxed its atoms and period. It is one model, and a real interface has many structures.", "method": "Plane-wave PAW DFT, with waves that fade out about a cutoff of 510 eV and end at 561, a shifted 2×2×1 k-mesh and 0.2 eV of Gaussian smearing, extrapolated to none. The meta-GGA r²SCAN and the screened hybrid HSE06 each relaxed all the atoms, and the meta-GGA LAK is a single point on r²SCAN's structures. Each functional's last run had a search for lower electronic states, and a free spin unless a note says otherwise. A hybrid gives the oxide the widest gap of these, and is the least suited to the metal. The learned potential PET-MAD relaxed 12 starts at this site. r²SCAN relaxed 1 of the resulting forms, and then the lowest with its ions moved as for a higher and a lower charge. HSE06 began from r²SCAN's lowest, from any near rival of another charge, and with those moves if a level lay near the Fermi level. Before r²SCAN's lowest form was chosen, another learned potential relaxed 64 distortions of the best so far, which gave no new form to try. The lattice is the clean stack's. Every formation energy includes r²SCAN's step to a 4×4×1 mesh, which is +0.03 eV. The oxide's band edges are its bulk's in the same functional, lined up by the potential at its inner atoms. The cell is neutral, so any charge on the defect comes from the electrodes, whose Fermi level sets it. Every value is for this cell's 9.4 × 10¹³ defects per cm², with no correction to a lone defect. Inside the oxide that density favours smaller charges, lowers a positive defect's levels and raises a negative one's. No value has vibrations or temperature.", "known_errors": "Against 10 measured barriers for electrons, in stacks with stoichiometric interfaces, HSE06 was 1.34 eV off on average (42% of their size), mostly too low. That failed our check, as it did no better between like cases than predicting no change. Against 8 measured barriers for electrons, in stacks with oxidised interfaces, HSE06 was 0.80 eV off on average (25% of their size), mostly too low. That failed our check, as it did no better between like cases than predicting no change. A defect's shift of the barrier had the measured sign in 9 of 9 cases in HSE06, as a median over sites, though 7 of those medians were under 0.1 eV. No formation energy or size of a shift was checked. Where this model's barriers differ from a real gate's, a defect inside the oxide can take another charge there, and its energy differs by about its charge times that. In r²SCAN, doubling the cell's area (at one k-point) lowered the formation energies of charged defects inside the oxide by 0.07 to 0.21 eV in HfO₂ (four cases, averaging 3.5% of their mean size) and by 0.4 to 0.5 eV in SiO₂ (three, 23%). It moved two in amorphous Al₂O₃ by −0.1 and +0.7 eV, the second of which had rebuilt the small cell's glass, and two at an interface by up to 0.06 eV. A harder search, from other random starts, agreed within 0.02 eV in 22 of 23 sampled cases, and lowered one O vacancy in a glass by 1.4 eV (23%). Both used only PET-MAD. Further starts from another learned potential lowered 5 of 50 cases by over 0.1 eV, by a median of 0.4 eV (19%) and up to 4.8, and the method says whether this case had those. No search annealed, so a lower form can still be missed, above all in a glass.", "notes": ["In HSE06 the spins of far atoms differ from the clean stack's, which adds noise to that energy."], "conventions": "A formation energy exchanges atoms with N₂ molecules and O₂ molecules. Edges and peaks count from the Fermi level, and the near atoms' places from the defect, with z rising through the oxide from interface 1 to 2. The barrier runs from the Fermi level to the oxide's conduction edge, and HSE06's is for its own relaxed stack. The bands' shift fades towards a far electrode because the two are shorted. A peak is one in the density of Kohn–Sham states on the oxide's atoms near the defect, between −5 and +2.8 eV, and isn't a charge transition level. An orbital of both spins that lay wholly on those atoms would count as two states. The defect's charge state counts from the clean site, and is inferred from the count of electrons, the spin and the electrode's gain of Bader electrons, where those agree. Other charge states are given if they were found within 0.7 eV in r²SCAN, or 0.35 in HSE06. The electrode's gain is a tenth to four fifths of the charge, since the oxide's polarisation offsets part of it, and its outer layer can take part.", "the_site_in_the_clean_stack_in_r²SCAN": [{"atom": "O175", "bonds_angstrom": ["Hf 2.05", "Hf 2.06", "Hf 2.15"], "bader_charge": -1.34}], "formation_energy_eV": {"HSE06": 4.21, "LAK": 4.45, "r²SCAN": 4.38}, "inferred_charge_state": {"HSE06": "−1", "LAK": "−1", "r²SCAN": "−1"}, "electron_barrier_of_the_clean_interface_eV": {"HSE06": 2.16, "LAK": 2.04, "r²SCAN": 1.93}, "agreement_of_the_functionals": {"formation_energy": "the same sign in all, with a spread of 0.24 eV, or 6% of its mean size"}, "relaxed_structure": {"HSE06": {"bonds_angstrom": {"N305": {"Hf160": 1.99, "Hf183": 2.01, "Hf179": 2.07}}, "largest_move_of_a_host_atom_angstrom": {"within 5 Å": 0.09, "beyond": 0.09}, "near_atoms_angstrom": {"N305": [0.0, 0.0, 0.0], "Hf160": [0.92, -1.04, -1.43], "Hf183": [0.0, 1.67, 1.12], "Hf179": [-1.68, -1.0, 0.69], "O166": [-0.5, -2.5, -0.37], "O187": [-1.74, 0.68, 1.85], "O163": [-2.68, 0.02, -0.77], "O164": [2.7, -0.05, -0.83], "O200": [0.91, 0.68, 2.69], "O172": [1.27, 2.61, -0.35], "O167": [-1.4, 2.63, -0.36], "O152": [1.07, 0.59, -2.76], "O196": [-0.36, -1.96, 2.29], "O170": [2.14, -2.46, -0.3], "O148": [-0.3, -1.97, -2.95], "Hf182": [0.84, -3.32, 1.16], "Hf155": [-2.62, 1.72, -1.92]}}, "r²SCAN": {"bonds_angstrom": {"N305": {"Hf160": 1.99, "Hf183": 2.01, "Hf179": 2.08}}, "largest_move_of_a_host_atom_angstrom": {"within 5 Å": 0.1, "beyond": 0.06}}}, "electrons": {"HSE06": {"oxide_edges_nearest_the_defect_in_the_clean_stack_eV": {"valence": -3.52, "conduction": 2.16}, "those_edges_as_the_layer_of_defects_shifts_them_eV": {"valence": -3.21, "conduction": 2.47}, "peaks_that_it_adds_in_that_gap": [{"eV": -2.59, "state": "filled", "states_on_the_near_atoms": 1.7, "mostly_on": ["N305"]}, {"eV": -2.18, "state": "filled", "states_on_the_near_atoms": 1.9, "mostly_on": ["N305"]}], "bader_electrons_gained_by_the_electrode": -0.38, "bader_charges": {"N305": -1.7, "Hf160": 2.68, "Hf183": 2.69, "Hf179": 2.71}, "their_changes_from_the_clean_stack": {"Hf160": -0.1, "Hf183": -0.08, "Hf179": -0.06}, "spin_on_the_near_atoms_muB": 0.0, "shift_of_the_oxide's_bands_eV_by_distance_from_that_interface": {"4 Å": 0.21, "8 Å": 0.32, "12 Å": 0.28, "15 Å": 0.19, "18 Å": 0.12}}, "LAK": {"oxide_edges_nearest_the_defect_in_the_clean_stack_eV": {"valence": -2.76, "conduction": 2.04}, "those_edges_as_the_layer_of_defects_shifts_them_eV": {"valence": -2.47, "conduction": 2.34}, "peaks_that_it_adds_in_that_gap": [{"eV": -1.69, "state": "filled", "states_on_the_near_atoms": 3.0, "mostly_on": ["N305"]}], "bader_electrons_gained_by_the_electrode": -0.34, "bader_charges": {"N305": -1.72, "Hf160": 2.69, "Hf183": 2.71, "Hf179": 2.72}, "their_changes_from_the_clean_stack": {"Hf160": -0.1, "Hf183": -0.07, "Hf179": -0.06}, "spin_on_the_near_atoms_muB": 0.0, "shift_of_the_oxide's_bands_eV_by_distance_from_that_interface": {"4 Å": 0.2, "8 Å": 0.3, "12 Å": 0.27, "15 Å": 0.18, "18 Å": 0.1}}, "r²SCAN": {"oxide_edges_nearest_the_defect_in_the_clean_stack_eV": {"valence": -2.65, "conduction": 1.93}, "those_edges_as_the_layer_of_defects_shifts_them_eV": {"valence": -2.37, "conduction": 2.22}, "peaks_that_it_adds_in_that_gap": [{"eV": -1.61, "state": "filled", "states_on_the_near_atoms": 2.8, "mostly_on": ["N305"]}], "bader_electrons_gained_by_the_electrode": -0.33, "bader_charges": {"N305": -1.67, "Hf160": 2.63, "Hf183": 2.65, "Hf179": 2.66}, "their_changes_from_the_clean_stack": {"Hf160": -0.1, "Hf183": -0.08, "Hf179": -0.06}, "spin_on_the_near_atoms_muB": 0.0, "shift_of_the_oxide's_bands_eV_by_distance_from_that_interface": {"4 Å": 0.19, "8 Å": 0.29, "12 Å": 0.26, "15 Å": 0.17, "18 Å": 0.1}}}, "run_times": ["search of the defect's forms with the learned potential PET-MAD (304 atoms): 137 s on 16 vCPUs (Intel Xeon).", "relaxation with r²SCAN (304 atoms): 142 s on 16 vCPUs (AMD EPYC).", "single point with r²SCAN, 4 runs (304 atoms): 328 to 2,194 s each on 32 vCPUs (AMD EPYC, AMD EPYC 9755).", "relaxation with r²SCAN, 3 runs (304 atoms): 1,024 to 1,498 s each on 32 vCPUs (AMD EPYC 9755, Intel Xeon).", "relaxations with a learned potential, and not DFT (304 atoms): 11 s on one shared H100.", "single point with HSE06, 2 runs (304 atoms): 528 to 545 s each on one H200.", "relaxation with HSE06 (304 atoms): 57 s on one H200.", "run in the DFT code that needed a larger machine (304 atoms): 3,869 s on 60 vCPUs (AMD EPYC).", "relaxation with HSE06 (304 atoms): 1,378 s on one H100.", "single point with HSE06 (304 atoms): 499 s on one H100.", "single point with LAK, 2 runs (304 atoms): 719 to 1,303 s each on 32 vCPUs (AMD EPYC)."]}